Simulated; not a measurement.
{"formula": "La3Fe2Al3", "space_group": "C2/m", "property": "magnetic ordering temperature, exchange couplings and magnons", "method": {"name": "r²SCAN linear response, with a classical Monte Carlo", "program": "The DFT code and UppASD 6.0.2"}, "notes": ["These values belong to the calculated collinear order, which may well not be the real one, and another order would have others.", "The spins are turned slightly, with all the electrons free to relax, and the energy is mapped on E = −Σ J e·e over pairs of unit vectors, so a positive J favours parallel spins.", "The Curie–Weiss temperature is much rougher than an ordering temperature, and can have the wrong sign where couplings compete.", "A coupling's neighbours are the number of such pairs that an atom of its first site has, on average.", "An element's sites are numbered as they come in the structure.", "The remaining notes are on the crystal's structure and ground state.", "r²SCAN puts the magnetic metals Cr, Fe and Co too low in energy beside many of their compounds, so one that has been made can seem unstable, most of all where that element is among its competing phases.", "r²SCAN can give a metal moments that are too large, or that the real one lacks, and can choose the wrong order."], "values": {"curie_temperature_K": 334, "mean_field_temperature_K": 817, "curie_weiss_temperature_K": 817, "model_keeps_the_order": true, "magnon_bandwidth_meV": 521, "spin_wave_stiffness_meV_Å2": 424, "exchange_stiffness_pJ_per_m": 3.3, "mean_spins_with_what_they_induce_μB": {"Fe": 1.85}, "chief_couplings": [{"pair": "Fe–Fe", "distance_Å": 2.49, "neighbours": 2, "J_meV": 100.7}, {"pair": "Fe–Fe", "distance_Å": 4.29, "neighbours": 2, "J_meV": -12.1}, {"pair": "Fe–Fe", "distance_Å": 5.0, "neighbours": 2, "J_meV": -9.3}, {"pair": "Fe–Fe", "distance_Å": 5.17, "neighbours": 2, "J_meV": 14.0}, {"pair": "Fe–Fe", "distance_Å": 6.56, "neighbours": 2, "J_meV": 5.0}, {"pair": "Fe–Fe", "distance_Å": 6.72, "neighbours": 4, "J_meV": -2.7}, {"pair": "Fe–Fe", "distance_Å": 8.62, "neighbours": 2, "J_meV": 2.4}]}, "structure": {"cell": {"a": 17.03, "b": 4.291, "c": 5.171, "beta": 95.78}, "sites": [["La", "2a", 0, 0, 0], ["La", "4i", 0.1568, 0, 0.5553], ["Fe", "4i", 0.2205, 0, 0.0646], ["Al", "2d", 0, 0.5, 0.5], ["Al", "4i", 0.3594, 0, 0.9539]], "relaxed_in": "r²SCAN", "starting_structure": "a guess, made by putting other elements into a known structure and scaling its cell"}, "ground_state": {"method": "r²SCAN", "program": "dft", "energy_above_hull_meV_per_atom": 142, "magnetic_order": "ferromagnetic"}, "notes_on_the_results": {"notes": ["In this calculation it is a metal. The moments on La1 (0.14 μB) and La2 (0.22 μB) count as induced, and not as spins. Induced moments are by Hirshfeld's partitioning.", "All of one atom's couplings add up to: Fe +211 meV. The model fades them out between 12 and 24 Å, and each sum is of the faded ones, though the chief couplings are given whole.", "In the model this order is stable against every small turn, so no spiral, canting or other order lies lower.", "The magnons are from linear spin-wave theory without anisotropy. Their stiffness is the geometric mean of three principal values that run from 270 to 720 meV Å². The higher magnons would be broadened by the electrons' spin flips.", "The response is on a k-mesh of 512 points, with a smearing of 0.1 eV.", "A metal's distant couplings converge slowly. In our test on 142 metals of up to 16 atoms, by the force theorem, a k-mesh 1.5 times as fine, with the couplings faded out by 36 Å, changed the mean-field temperature by a median 1%. It changed those stiffnesses and magnon speeds that we would give as values by a median 3%, and one in ten by over 14%, and it reversed the order's stability against small turns in 9 of the metals."]}, "run_times": {"this_property": ["r²SCAN single point (8 atoms, 100 k-points, spin-polarised, light settings): 15 s on 4 vCPUs (AMD EPYC).", "r²SCAN single point with exchange couplings (8 atoms, 512 k-points, spin-polarised): 5.2 min on 8 vCPUs (Intel Xeon).", "UppASD, classical Heisenberg Monte Carlo temperature scan with the model's ground state and spin waves (2 spins and 605 couplings per cell, supercells of some thousands of spins): 5.1 min on 2 vCPUs (AMD EPYC).", "Together these used 53 vCPU-minutes."]}}